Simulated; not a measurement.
{"formula": "Li2CuCl4", "space_group": "C2/m", "property": "Bader charges", "method": {"name": "r²SCAN+U (U = 3 eV on Cu), with Bader's analysis of the density", "program": "our DFT code", "known_error": "In our tests on over 100 crystals, our DFT code's and VASP's mean charges of an element differed by 0.01 e in the median, and by about 0.3 e at most, in perchlorates, where our DFT code's match a calculation with all the electrons."}, "notes": ["Sites are numbered by element in the order of the structure's list, and are given only where an element's atoms differ by 0.05 e or more.", "A Bader charge is not an oxidation state: in a salt it's usually smaller, and in an alloy it also counts how the atoms share the space.", "Our own script averages the atoms' charges, and gives any maximum of the density on a bond between two like atoms of a non-metal or metalloid to those atoms.", "The remaining notes are on the crystal's structure and ground state.", "In our tests on five chlorides and bromides, the gap in r²SCAN with a U was up to 1.5 eV too narrow.", "r²SCAN+U can choose the wrong magnetic order, or give one to a crystal that really has none."], "values": {"mean_charges_e": {"Li": 0.92, "Cu": 1.02, "Cl": -0.71}, "charges_of_unlike_sites_e": {"Cl1": -0.74, "Cl2": -0.68}, "mean_basin_volumes_Å3": {"Li": 3.7, "Cu": 10.7, "Cl": 28.9}}, "structure": {"cell": {"a": 7.347, "b": 9.919, "c": 3.683, "beta": 93.72}, "sites": [["Li", "4e", 0.25, 0.25, 0], ["Cu", "2c", 0, 0, 0.5], ["Cl", "4h", 0, 0.235, 0.5], ["Cl", "4i", 0.2379, 0, 0.9375]], "relaxed_in": "r²SCAN+U (U = 3 eV on Cu)", "starting_structure": "a calculated one, made by putting other elements into a structure from the Materials Project or the Crystallography Open Database and relaxing it with the learned potential PET-OMat"}, "ground_state": {"method": "r²SCAN+U", "program": "our DFT code", "energy_above_hull_meV_per_atom": 9, "magnetic_order": "antiferromagnetic"}, "run_times": {"this_property": ["Our DFT code, r²SCAN+U single point with Bader charges (14 atoms, 150 k-points, spin-polarised): 31 s on 16 vCPUs (Intel Xeon)."]}}